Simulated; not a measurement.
{"formula": "ZrRh3", "space_group": "Pm-3m", "property": "the elastic constants, and the bulk, shear and Young's moduli", "method": {"name": "small strains, starting from the crystal as relaxed in revPBE+D3", "program": "our DFT code", "run_in": "revPBE+D3", "as_run": ["Our DFT code strained the relaxed crystal, in revPBE+D3."], "in_general": "The cell is strained slightly along each independent direction, its atoms are relaxed, and the elastic constants are read from the stresses, in the ground state's own method and magnetic order. The moduli are Hill's means for a dense polycrystal at 0 K. They say how a perfect crystal gives at first, and nothing of when it yields or breaks. Our DFT code, VASP or ABINIT gives the forces and stresses, and our own scripts fit the constants to them. Outside our DFT code they also relax the atoms, and they correct VASP's stress for its cutoff."}, "notes": ["Our DFT code strained the relaxed crystal, in revPBE+D3."], "structure": {"cell": {"a": 3.894}, "sites": [["Zr", "1a", 0, 0, 0], ["Rh", "3c", 0, 0.5, 0.5]], "relaxed_in": "revPBE+D3", "starting_structure": "a measured one from the Crystallography Open Database"}, "values": {"bulk_modulus_in_GPa": 238, "shear_modulus_in_GPa": 132, "Young's_modulus_in_GPa": 335}, "notes_on_the_results": {"notes": ["Elastic constants in GPa (atoms relaxed under strains of about 2%): C₁₁ = 359, C₁₂ = 178, C₄₄ = 170.", "A polycrystal, by Hill's mean: bulk modulus 238 GPa, shear modulus 132 GPa, Young's modulus 335 GPa, Poisson's ratio 0.27."]}, "run_times": {"this_calculation": ["Our DFT code, revPBE+D3 relaxation in a fixed cell for the elastic constants, 2 runs (4 atoms, 19×19×19 k-mesh, 1 step): 7 s each on 16 vCPUs (AMD EPYC)."]}}